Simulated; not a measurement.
{"formula": "Ir2PtB2", "space_group": "I4/mmm", "property": "orbital make-up of the electronic states", "method": {"name": "r²SCAN, with Löwdin's projections of the states", "program": "our DFT code", "known_error": "In our tests on 61 crystals, our DFT code and VASP agreed within 0.05 eV on a centre and 1 point on a share nine times in ten, but another choice of orbitals often changes a share by 10 to 60% of itself, and typically moves a centre by 0.1 eV, or by 0.3 for an early metal's d and 0.7 for a metal's p."}, "notes": ["Our DFT code projects the states on free atoms' orbitals, made orthogonal by Löwdin's method, and our own script averages over energy, so counts and shares are approximate.", "A shell's centre is the mean energy of the middle 80% of its filled states, over all its element's atoms, and its marks are the means around their 10% and 90% points. Its count includes its share of the bonds, so a formally empty shell has one too.", "Energies are from the Fermi level, and states are counted down to −12 eV, or −17 for B 2p. A shell may have gaps between its marks, so its centre is a mean and needn't be a level. Weight in a distant band can pull a mark far out, and the centre too.", "Densities of states are of both spins, and are converged to about 5%, except beside narrow peaks and in dips. Those at the Fermi level are averaged over about 0.1 eV, so beside a steep edge they take in its tail.", "The rest of the states lies in shells that aren't named, such as most elements' outer s, or in no orbital, as between the atoms. Most metals' empty p shells aren't projected on, so their neighbours' counts and shares take in part of that weight.", "These states are calculated without spin–orbit coupling, which would split Ir 5d and Pt 5d."], "structure": {"cell": {"a": 2.843, "c": 14.392}, "sites": [["Ir", "4e", 0, 0, 0.3588], ["Pt", "2a", 0, 0, 0], ["B", "4d", 0, 0.5, 0.25]], "relaxed_in": "r²SCAN", "starting_structure": "a calculated one from the Alexandria database"}, "values": {"filled_shells": {"Ir 5d": {"electrons_per_atom": 7.7, "centre_eV": -4.02, "lower_mark_eV": -7.2, "upper_mark_eV": -1.1}, "Pt 5d": {"electrons_per_atom": 9.0, "centre_eV": -3.35, "lower_mark_eV": -5.8, "upper_mark_eV": -0.9}, "B 2p": {"electrons_per_atom": 2.4, "centre_eV": -6.34, "lower_mark_eV": -11.4, "upper_mark_eV": -2.2}}, "states_at_the_fermi_level_per_eV_per_atom": 0.39, "mean_states_per_eV_per_atom_in_ranges_from_the_fermi_level": {"−1.5 to 0 eV": 0.62, "−0.3 to 0 eV": 0.39, "0 to 0.3 eV": 0.41, "0 to 1.5 eV": 0.37}, "shares_at_the_fermi_level_percent": {"Ir 5d": 49, "Pt 5d": 29, "B 2p": 10, "the rest": 12}, "states_at_the_fermi_level_per_eV_per_atom_of_its_element": {"Ir 5d": 0.47, "Pt 5d": 0.56, "B 2p": 0.1}}, "ground_state": {"method": "r²SCAN", "program": "our DFT code", "energy_above_hull_meV_per_atom": 64, "magnetic_order": "none"}, "notes_on_the_results": {"notes": ["Within 1.5 eV of the Fermi level the density of states, per eV and atom and averaged over about 0.1 eV, is highest (0.81) at −1.40 eV. Within 1.5 eV of the Fermi level it is lowest (0.21) at the upper end of that range."]}, "run_times": {"this_property": ["Our DFT code, r²SCAN single point with density of states (5 atoms, 13×13×13 k-mesh, 23×23×23 k-mesh for the density of states): 15 s on 16 vCPUs (AMD EPYC)."]}}